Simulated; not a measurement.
{"formula": "CsNpSbO6", "space_group": "Imma", "property": "effective masses", "method": {"name": "r²SCAN without spin–orbit coupling or phonons, as the bare bands' conductivity masses, averaged over each edge's carriers at 300 K", "program": "The DFT code and BoltzTraP2 26.3.1"}, "notes": ["A carrier's mass is the harmonic mean over directions.", "The distance to the next band is the least at one k-point, among the states within 0.1 eV of the edge.", "The moments are held in their order, which a real crystal may have lost at 300 K. Another order, even of nearly the same energy, can halve or double a heavy mass.", "Values are capped at 50 mₑ. A heavier mass is only rough, and the interpolation's noise can make it far too light.", "In reality an actinide's 5f bands are much changed by spin–orbit coupling and by correlation, which are left out, so the figures for any edge that is made of them are only a rough guide.", "Coordinates of k are in the reciprocal axes of the conventional cell.", "The remaining notes are on the crystal's structure and ground state.", "A partly filled 5f shell has several states in r²SCAN, and a calculation can end in one that is up to 0.1 eV per atom above the lowest, with another gap and another ranking of the magnetic orders.", "The ground state's moments on neptunium are the spins alone, without the orbital moments that spin–orbit coupling brings. The real moments on neptunium, and their order, may be quite different, or they may vanish.", "r²SCAN puts the filled 5f levels of neptunium too high and the empty ones too low, so the real gap may be much wider than r²SCAN's, as it was by 1.5 to 2 eV in our tests of three dioxides.", "With spin–orbit coupling a gap in r²SCAN is usually too narrow, so it needn't be nearer the real one than the gap without.", "r²SCAN can choose the wrong magnetic order, or give one to a crystal that really has none."], "caution": "Some of these results are doubtful; see the notes after them.", "structure": {"cell": {"a": 7.309, "b": 7.825, "c": 10.727}, "sites": [["Cs", "4e", 0, 0.25, 0.6146], ["Np", "4a", 0, 0, 0], ["Sb", "4c", 0.25, 0.25, 0.25], ["O", "4e", 0, 0.25, 0.3159], ["O", "4e", 0, 0.25, 0.9307], ["O", "16j", 0.196, 0.0683, 0.1254]], "relaxed_in": "r²SCAN", "starting_structure": "a calculated one from the Alexandria database"}, "values": {"electron_mass_mₑ": 1.0, "electron_masses_by_direction_mₑ": {"along b": 0.98, "along a": 1.0, "along c": 1.1}, "electron_density_of_states_mass_mₑ": 1.0, "effective_density_of_conduction_states_at_300_K_per_cm3": 2.6e+19, "conduction_bottom_at": "zone-boundary point k = (0, 0, 1)", "distance_to_the_next_conduction_band_of_its_spin_eV": 0.26, "hole_mass_mₑ": "over 50", "hole_masses_by_direction_mₑ": {"along a": "over 50", "along c": "over 50", "along b": "over 50"}, "hole_density_of_states_mass_mₑ": 39, "effective_density_of_valence_states_at_300_K_per_cm3": 6e+21, "valence_top_at": "zone-boundary point k = (0.5, 0, 0.5)", "distance_to_the_next_valence_band_of_its_spin_eV": 0.21}, "ground_state": {"method": "r²SCAN", "program": "dft", "energy_above_hull_meV_per_atom": 0, "magnetic_order": "antiferromagnetic"}, "notes_on_the_results": {"notes": ["The valence band comes within 0.02 eV of its top at the zone-boundary point k = (0, 0, 1) too.", "Holes, whose edge lies at the zone-boundary point k = (0.5, 0, 0.5): 5400 mₑ along a, 8400 along c and 13000 along b, with a harmonic mean of 7800. Their band comes within 0.02 eV of that edge at the zone-boundary point k = (0, 0, 1), where the gap counts as direct. Their density-of-states mass, with all bands and valleys, is 38.7 mₑ. At the edge's own wavevector, the next band of its spin lies 0.62 eV lower. Among the states within 0.1 eV of the edge, that vertical distance falls to about 0.21 eV.", "The gap of these bands, 1.69 eV, is well under HSE06's, 2.93, so their edges may be other states than the real ones, or have other shapes."], "on_the_method": {"known_error": "We have no test on magnets or on bands as narrow as its holes', whose masses depend strongly on the functional, and whose real carriers often hop as small polarons."}}, "run_times": {"this_property": ["r²SCAN single point with band energies, 6 runs (18 atoms, 5×5×5 k-mesh, spin-polarised): from 32 s (bands at 1 k-point) to 78 s (bands at 320 k-points) on 16 vCPUs (AMD EPYC), summing to 5.3 min.", "BoltzTraP2, band interpolation and Boltzmann transport (18 atoms, 12 bands, 416 irreducible k-points): 7 s on 4 vCPUs (Intel Xeon).", "Together these used 86 vCPU-minutes."]}}